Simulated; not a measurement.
{"formula": "Ba2Ni7F18", "space_group": "P-1", "property": "infrared spectrum", "method": {"name": "r²SCAN+U (U = 2.4 eV on Ni), from the harmonic vibrations at Γ and the Born charges, with those charges from Berry phases, and with the electronic permittivity in HSE06", "program": "dft", "known_error": "In our tests of r²SCAN on 200 measured infrared and Raman lines of 41 crystals, half of the frequencies were within 1.6% and nine in ten within 7%, soft ones worst, but no intensity was compared with a measurement; none of those tests was on a magnet."}, "notes": ["In our tests HSE06's electronic permittivity was 5% below the measured one in MnO, and 7 to 25% below PBEsol+U's in four oxides.", "By symmetry, the optical modes are 39Ag, seen in Raman spectra alone; and 39Au, seen in infrared spectra alone.", "Only a few kinds of bond are examined in naming a mode's motion, so it may also stretch others.", "The lines are at their harmonic, transverse frequencies. Stability away from Γ wasn't calculated. Intensities are areas, averaged over directions and for a mole of the formula as it's written. A relative one has the largest as 100, and is null where symmetry forbids the line. Only the main shares of the kinetic energy are given.", "The remaining notes are on the crystal's structure and ground state.", "In our tests on five chlorides and bromides, the gap in r²SCAN with a U was up to 1.5 eV too narrow. We have tested no fluoride, whose gap may be several eV too narrow.", "r²SCAN+U can choose the wrong magnetic order, or give one to a crystal that really has none."], "caution": "Some of these results are doubtful; see the notes after them.", "values": {"infrared_active_lines": 39, "strongest_line_cm-1": 352, "its_intensity_km_per_mol": 589, "total_intensity_km_per_mol": 5543, "highest_polar_longitudinal_frequency_cm-1": 550, "lines": [{"frequency_cm-1": 77, "symmetry": "Ag", "relative_intensity": null, "raman_active": true, "kinetic_energy": "Ba 90%"}, {"frequency_cm-1": 84, "symmetry": "Ag", "relative_intensity": null, "raman_active": true, "kinetic_energy": "Ba 85%"}, {"frequency_cm-1": 88, "symmetry": "Au", "relative_intensity": 21, "raman_active": false, "kinetic_energy": "Ba 69%, Ni 17%"}, {"frequency_cm-1": 96, "symmetry": "Au", "relative_intensity": 18, "raman_active": false, "kinetic_energy": "Ba 66%, Ni 21%"}, {"frequency_cm-1": 99, "symmetry": "Ag", "relative_intensity": null, "raman_active": true, "kinetic_energy": "Ba 84%"}, {"frequency_cm-1": 106, "symmetry": "Au", "relative_intensity": 22, "raman_active": false, "kinetic_energy": "Ba 66%, Ni 18%, F 16%"}, {"frequency_cm-1": 110, "symmetry": "Ag", "relative_intensity": null, "raman_active": true, "kinetic_energy": "F 56%, Ni 42%"}, {"frequency_cm-1": 118, "symmetry": "Ag", "relative_intensity": null, "raman_active": true, "kinetic_energy": "F 47%, Ni 44%"}, {"frequency_cm-1": 125, "symmetry": "Ag", "relative_intensity": null, "raman_active": true, "kinetic_energy": "Ni 55%, F 39%"}, {"frequency_cm-1": 131, "symmetry": "Au", "relative_intensity": 0, "raman_active": false, "kinetic_energy": "Ni 50%, F 50%"}, {"frequency_cm-1": 139, "symmetry": "Au", "relative_intensity": 3, "raman_active": false, "kinetic_energy": "Ni 54%, F 41%"}, {"frequency_cm-1": 140, "symmetry": "Ag", "relative_intensity": null, "raman_active": true, "kinetic_energy": "F 53%, Ni 44%"}, {"frequency_cm-1": 144, "symmetry": "Au", "relative_intensity": 5, "raman_active": false, "kinetic_energy": "F 51%, Ni 47%"}, {"frequency_cm-1": 149, "symmetry": "Ag", "relative_intensity": null, "raman_active": true, "kinetic_energy": "F 60%, Ni 37%"}, {"frequency_cm-1": 157, "symmetry": "Au", "relative_intensity": 5, "raman_active": false, "kinetic_energy": "F 50%, Ni 47%"}, {"frequency_cm-1": 161, "symmetry": "Au", "relative_intensity": 3, "raman_active": false, "kinetic_energy": "F 66%, Ni 33%"}, {"frequency_cm-1": 162, "symmetry": "Ag", "relative_intensity": null, "raman_active": true, "kinetic_energy": "F 59%, Ni 38%"}, {"frequency_cm-1": 164, "symmetry": "Ag", "relative_intensity": null, "raman_active": true, "kinetic_energy": "F 68%, Ni 30%"}, {"frequency_cm-1": 170, "symmetry": "Au", "relative_intensity": 6, "raman_active": false, "kinetic_energy": "F 66%, Ni 32%"}, {"frequency_cm-1": 172, "symmetry": "Ag", "relative_intensity": null, "raman_active": true, "kinetic_energy": "F 58%, Ni 41%"}, {"frequency_cm-1": 178, "symmetry": "Ag", "relative_intensity": null, "raman_active": true, "kinetic_energy": "F 57%, Ni 39%"}, {"frequency_cm-1": 179, "symmetry": "Au", "relative_intensity": 5, "raman_active": false, "kinetic_energy": "F 72%, Ni 28%"}, {"frequency_cm-1": 183, "symmetry": "Au", "relative_intensity": 7, "raman_active": false, "kinetic_energy": "F 61%, Ni 37%"}, {"frequency_cm-1": 194, "symmetry": "Ag", "relative_intensity": null, "raman_active": true, "kinetic_energy": "F 74%, Ni 25%"}, {"frequency_cm-1": 197, "symmetry": "Au", "relative_intensity": 9, "raman_active": false, "kinetic_energy": "F 70%, Ni 29%"}, {"frequency_cm-1": 199, "symmetry": "Ag", "relative_intensity": null, "raman_active": true, "kinetic_energy": "F 63%, Ni 37%"}, {"frequency_cm-1": 202, "symmetry": "Au", "relative_intensity": 0, "raman_active": false, "kinetic_energy": "Ni 60%, F 40%"}, {"frequency_cm-1": 206, "symmetry": "Ag", "relative_intensity": null, "raman_active": true, "kinetic_energy": "F 66%, Ni 33%"}, {"frequency_cm-1": 207, "symmetry": "Au", "relative_intensity": 7, "raman_active": false, "kinetic_energy": "F 63%, Ni 36%"}, {"frequency_cm-1": 215, "symmetry": "Ag", "relative_intensity": null, "raman_active": true, "kinetic_energy": "F 76%, Ni 22%"}, {"frequency_cm-1": 220, "symmetry": "Au", "relative_intensity": 12, "raman_active": false, "kinetic_energy": "F 63%, Ni 37%"}, {"frequency_cm-1": 228, "symmetry": "Au", "relative_intensity": 11, "raman_active": false, "kinetic_energy": "F 79%, Ni 21%"}, {"frequency_cm-1": 230, "symmetry": "Au", "relative_intensity": 9, "raman_active": false, "kinetic_energy": "F 81%, Ni 19%"}, {"frequency_cm-1": 232, "symmetry": "Ag", "relative_intensity": null, "raman_active": true, "kinetic_energy": "F 94%"}, {"frequency_cm-1": 240, "symmetry": "Au", "relative_intensity": 17, "raman_active": false, "kinetic_energy": "F 87%"}, {"frequency_cm-1": 241, "symmetry": "Ag", "relative_intensity": null, "raman_active": true, "kinetic_energy": "F 81%, Ni 19%"}, {"frequency_cm-1": 257, "symmetry": "Ag", "relative_intensity": null, "raman_active": true, "kinetic_energy": "F 93%"}, {"frequency_cm-1": 264, "symmetry": "Au", "relative_intensity": 7, "raman_active": false, "kinetic_energy": "F 61%, Ni 39%"}, {"frequency_cm-1": 265, "symmetry": "Ag", "relative_intensity": null, "raman_active": true, "kinetic_energy": "F 89%"}, {"frequency_cm-1": 270, "symmetry": "Au", "relative_intensity": 19, "raman_active": false, "kinetic_energy": "F 87%"}, {"frequency_cm-1": 279, "symmetry": "Ag", "relative_intensity": null, "raman_active": true, "kinetic_energy": "Ni 51%, F 49%"}, {"frequency_cm-1": 290, "symmetry": "Ag", "relative_intensity": null, "raman_active": true, "kinetic_energy": "F 89%", "motion": "stretches Ni–F"}, {"frequency_cm-1": 294, "symmetry": "Au", "relative_intensity": 19, "raman_active": false, "kinetic_energy": "F 86%"}, {"frequency_cm-1": 294, "symmetry": "Ag", "relative_intensity": null, "raman_active": true, "kinetic_energy": "F 71%, Ni 29%"}, {"frequency_cm-1": 303, "symmetry": "Au", "relative_intensity": 14, "raman_active": false, "kinetic_energy": "F 89%", "motion": "stretches Ni–F"}, {"frequency_cm-1": 312, "symmetry": "Au", "relative_intensity": 37, "raman_active": false, "kinetic_energy": "F 68%, Ni 32%", "motion": "stretches Ni–F"}, {"frequency_cm-1": 313, "symmetry": "Ag", "relative_intensity": null, "raman_active": true, "kinetic_energy": "F 86%", "motion": "stretches Ni–F"}, {"frequency_cm-1": 327, "symmetry": "Au", "relative_intensity": 34, "raman_active": false, "kinetic_energy": "F 82%, Ni 18%", "motion": "stretches Ni–F"}, {"frequency_cm-1": 329, "symmetry": "Ag", "relative_intensity": null, "raman_active": true, "kinetic_energy": "F 91%", "motion": "stretches Ni–F"}, {"frequency_cm-1": 330, "symmetry": "Ag", "relative_intensity": null, "raman_active": true, "kinetic_energy": "F 90%", "motion": "stretches Ni–F"}, {"frequency_cm-1": 335, "symmetry": "Au", "relative_intensity": 64, "raman_active": false, "kinetic_energy": "F 58%, Ni 42%", "motion": "stretches Ni–F"}, {"frequency_cm-1": 338, "symmetry": "Au", "relative_intensity": 23, "raman_active": false, "kinetic_energy": "F 63%, Ni 37%"}, {"frequency_cm-1": 340, "symmetry": "Au", "relative_intensity": 8, "raman_active": false, "kinetic_energy": "F 71%, Ni 29%", "motion": "stretches Ni–F"}, {"frequency_cm-1": 346, "symmetry": "Ag", "relative_intensity": null, "raman_active": true, "kinetic_energy": "F 77%, Ni 23%"}, {"frequency_cm-1": 350, "symmetry": "Ag", "relative_intensity": null, "raman_active": true, "kinetic_energy": "F 93%", "motion": "stretches Ni–F"}, {"frequency_cm-1": 352, "symmetry": "Au", "relative_intensity": 100, "raman_active": false, "kinetic_energy": "F 78%, Ni 22%", "motion": "stretches Ni–F"}, {"frequency_cm-1": 356, "symmetry": "Ag", "relative_intensity": null, "raman_active": true, "kinetic_energy": "F 81%, Ni 19%", "motion": "stretches Ni–F"}, {"frequency_cm-1": 363, "symmetry": "Au", "relative_intensity": 28, "raman_active": false, "kinetic_energy": "F 63%, Ni 37%", "motion": "stretches Ni–F"}, {"frequency_cm-1": 371, "symmetry": "Ag", "relative_intensity": null, "raman_active": true, "kinetic_energy": "F 65%, Ni 35%", "motion": "stretches Ni–F"}, {"frequency_cm-1": 375, "symmetry": "Au", "relative_intensity": 28, "raman_active": false, "kinetic_energy": "F 68%, Ni 32%", "motion": "stretches Ni–F"}, {"frequency_cm-1": 375, "symmetry": "Ag", "relative_intensity": null, "raman_active": true, "kinetic_energy": "F 73%, Ni 27%", "motion": "stretches Ni–F"}, {"frequency_cm-1": 384, "symmetry": "Au", "relative_intensity": 98, "raman_active": false, "kinetic_energy": "F 65%, Ni 35%", "motion": "stretches Ni–F"}, {"frequency_cm-1": 387, "symmetry": "Au", "relative_intensity": 29, "raman_active": false, "kinetic_energy": "F 78%, Ni 22%", "motion": "stretches Ni–F"}, {"frequency_cm-1": 394, "symmetry": "Ag", "relative_intensity": null, "raman_active": true, "kinetic_energy": "F 76%, Ni 24%", "motion": "stretches Ni–F"}, {"frequency_cm-1": 399, "symmetry": "Au", "relative_intensity": 11, "raman_active": false, "kinetic_energy": "F 71%, Ni 29%", "motion": "stretches Ni–F"}, {"frequency_cm-1": 409, "symmetry": "Ag", "relative_intensity": null, "raman_active": true, "kinetic_energy": "F 89%", "motion": "stretches Ni–F"}, {"frequency_cm-1": 416, "symmetry": "Ag", "relative_intensity": null, "raman_active": true, "kinetic_energy": "F 77%, Ni 22%", "motion": "stretches Ni–F"}, {"frequency_cm-1": 427, "symmetry": "Au", "relative_intensity": 84, "raman_active": false, "kinetic_energy": "F 87%", "motion": "stretches Ni–F"}, {"frequency_cm-1": 431, "symmetry": "Ag", "relative_intensity": null, "raman_active": true, "kinetic_energy": "F 83%, Ni 17%", "motion": "stretches Ni–F"}, {"frequency_cm-1": 440, "symmetry": "Au", "relative_intensity": 55, "raman_active": false, "kinetic_energy": "F 87%", "motion": "stretches Ni–F"}, {"frequency_cm-1": 448, "symmetry": "Ag", "relative_intensity": null, "raman_active": true, "kinetic_energy": "F 85%", "motion": "stretches Ni–F"}, {"frequency_cm-1": 450, "symmetry": "Au", "relative_intensity": 58, "raman_active": false, "kinetic_energy": "F 84%, Ni 16%", "motion": "stretches Ni–F"}, {"frequency_cm-1": 474, "symmetry": "Au", "relative_intensity": 6, "raman_active": false, "kinetic_energy": "F 90%", "motion": "stretches Ni–F"}, {"frequency_cm-1": 486, "symmetry": "Ag", "relative_intensity": null, "raman_active": true, "kinetic_energy": "F 93%", "motion": "stretches Ni–F"}, {"frequency_cm-1": 487, "symmetry": "Ag", "relative_intensity": null, "raman_active": true, "kinetic_energy": "F 90%", "motion": "stretches Ni–F"}, {"frequency_cm-1": 497, "symmetry": "Au", "relative_intensity": 14, "raman_active": false, "kinetic_energy": "F 94%", "motion": "stretches Ni–F"}, {"frequency_cm-1": 516, "symmetry": "Au", "relative_intensity": 42, "raman_active": false, "kinetic_energy": "F 88%", "motion": "stretches Ni–F"}, {"frequency_cm-1": 531, "symmetry": "Ag", "relative_intensity": null, "raman_active": true, "kinetic_energy": "F 91%", "motion": "stretches Ni–F"}]}, "structure": {"cell": {"a": 6.922, "b": 7.225, "c": 7.446, "alpha": 94.44, "beta": 93.24, "gamma": 115.76}, "sites": [["Ba", "2i", 0.3132, 0.6928, 0.1339], ["Ni", "1a", 0, 0, 0], ["Ni", "2i", 0.1818, 0.3848, 0.6962], ["Ni", "2i", 0.1903, 0.8769, 0.6823], ["Ni", "2i", 0.3948, 0.2786, 0.3825], ["F", "2i", 0.0807, 0.2833, 0.929], ["F", "2i", 0.0964, 0.1249, 0.2602], ["F", "2i", 0.0986, 0.6055, 0.7796], ["F", "2i", 0.1084, 0.7717, 0.4257], ["F", "2i", 0.283, 0.0077, 0.9436], ["F", "2i", 0.2953, 0.1754, 0.6212], ["F", "2i", 0.318, 0.5128, 0.4727], ["F", "2i", 0.4802, 0.5615, 0.8232], ["F", "2i", 0.4957, 0.9224, 0.6812]], "relaxed_in": "r²SCAN+U (U = 2.4 eV on Ni)", "starting_structure": "a measured one from the Crystallography Open Database"}, "ground_state": {"method": "r²SCAN+U", "program": "dft", "energy_above_hull_meV_per_atom": 0, "magnetic_order": "ferrimagnetic"}, "notes_on_the_results": {"notes": ["The second strongest line, at 384 cm⁻¹, is 98% as strong as the strongest, so a small error could make them change places.", "The Born charges, as means over directions and each element's atoms, are 2.72 for Ba, 2.10 for Ni and −1.12 for F. A line's dipole needn't follow from the mean Born charges, since their principal values run from −1.59 to −0.62 for F."]}, "run_times": {"this_property": ["r²SCAN+U finite-difference Γ-point phonons with their ground state (27 atoms, 36 k-points, spin-polarised): 72 min on 16 vCPUs (AMD EPYC).", "r²SCAN+U single point with Berry-phase polarisation, 82 runs (27 atoms, 48 k-points, spin-polarised): 2.4 to 7.0 min each on 16 vCPUs (AMD EPYC), summing to 4.3 h.", "HSE06 single point (27 atoms, 8 k-points, spin-polarised): 42 s on 16 vCPUs (AMD EPYC).", "HSE06 DFPT permittivity and Born charges with their ground state (27 atoms, 8 k-points, spin-polarised): 23 min on 16 vCPUs (AMD EPYC).", "Together these used 94 vCPU-hours."]}}